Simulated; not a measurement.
{"formula": "LiAgUCl6", "space_group": "P-31c", "property": "orbital make-up of the electronic states", "method": {"name": "r²SCAN+U (U = 1 eV on uranium), with Löwdin's projections of the states", "program": "dft", "known_error": "We haven't tested it with a U on an f shell, and without a U another choice of orbitals often changes a share by 10 to 60% of itself, and typically moves a centre by 0.1 eV, or by 0.3 for an early metal's d and 0.7 for a metal's p."}, "notes": ["The DFT code projects the states on free atoms' orbitals, made orthogonal by Löwdin's method, and our own script averages over energy, so counts and shares are approximate.", "A shell's centre is the mean energy of the middle 80% of its filled states, over all its element's atoms, and its marks are the means around their 10% and 90% points. Its count includes its share of the bonds, so a formally empty shell has one too.", "Energies are from the valence-band top, and states are counted down to −12 eV, or −17 for U 6d and Cl 3p. A shell may have gaps between its marks, so its centre is a mean and needn't be a level. Weight in a distant band can pull a mark far out, and the centre too.", "The U lowers the filled states of the shell that it acts on and raises the empty ones, so these figures depend on its size.", "In reality the 5f states of U are much changed by spin–orbit coupling and by correlation, which are left out, so their figures are only a rough guide.", "The shares of the highest filled and the lowest empty state are means over any states that are degenerate with them. Those within 0.3 eV can differ, since a flatter band nearby can outweigh that state.", "The rest of the states lies in shells that aren't named, such as most elements' outer s, or in no orbital, as between the atoms. Most metals' empty p shells aren't projected on, so their neighbours' counts and shares take in part of that weight.", "The d shell of U is wide enough to take in part of the neighbours' states, so its weight in the filled states can be too high.", "The remaining notes are on the crystal's structure and ground state.", "The ground state's moments on uranium are the spins alone, without the orbital moments that spin–orbit coupling brings. The real moments on uranium, and their order, may be quite different, or they may vanish.", "In our tests on UO₂, CeO₂ and CeF₃, the gap in r²SCAN+U was about 1 to 3 eV too narrow (against the measured gaps in Chen and Kaltsoyannis, J. Phys. Chem. C 126, 11426, 2022; Lukens et al., Chemical Science, 2023; and Itoh et al., Journal of Luminescence, 2009).", "With spin–orbit coupling a gap in r²SCAN+U is usually too narrow, so it needn't be nearer the real one than the gap without.", "r²SCAN+U can choose the wrong magnetic order, or give one to a crystal that really has none."], "caution": "The crystal's structure or ground state is in some doubt; see the notes after the results.", "values": {"filled_shells": {"Ag 4d": {"electrons_per_atom": 9.9, "centre_eV": -1.81, "lower_mark_eV": -3.5, "upper_mark_eV": -0.7}, "U 6d": {"electrons_per_atom": 2.1, "centre_eV": null, "lower_mark_eV": null, "upper_mark_eV": -2.1}, "U 5f": {"electrons_per_atom": 2.8, "centre_eV": -0.9, "lower_mark_eV": -2.8, "upper_mark_eV": -0.1}, "Cl 3p": {"electrons_per_atom": 5.4, "centre_eV": -2.77, "lower_mark_eV": -4.0, "upper_mark_eV": -1.5}}, "shares_within_0.3_eV_of_the_valence_band_top_percent": {"U 5f": 72, "Cl 3p": 19, "Ag 4d": 8, "the rest": 1}, "shares_within_0.3_eV_of_the_conduction_band_bottom_percent": {"U 5f": 86, "Cl 3p": 11, "the rest": 2}, "shares_of_the_highest_filled_state_percent": {"U 5f": 62, "Cl 3p": 24, "Ag 4d": 12, "the rest": 1}, "shares_of_the_lowest_empty_state_percent": {"U 5f": 87, "Cl 3p": 9, "the rest": 4}, "other_spins_edge_below_the_valence_band_top_eV": 0.5, "other_spins_edge_above_the_conduction_band_bottom_eV": 0.94, "top_and_bottom_have_opposite_spins": false}, "structure": {"cell": {"a": 6.586, "c": 12.172}, "sites": [["Li", "2c", "1/3", "2/3", 0.25], ["Ag", "2b", 0, 0, 0], ["U", "2d", "2/3", "1/3", 0.25], ["Cl", "12i", 0.0059, 0.35, 0.1279]], "relaxed_in": "r²SCAN+U (U = 1 eV on uranium)", "starting_structure": "a calculated one from the Alexandria database"}, "ground_state": {"method": "r²SCAN+U", "program": "dft", "energy_above_hull_meV_per_atom": 4, "magnetic_order": "ferromagnetic", "kind_of_order_is_decided_in_this_method": false}, "notes_on_the_results": {"notes": ["Part of U 6d lies far down, among the s bands, which pull its lower mark down to −15.0 eV, and can pull its centre too, which comes out at −5.58 eV, so neither is given as a value.", "The remaining notes are on the crystal's structure and ground state.", "The magnetic order is undecided, since the lowest states are too close to rank with confidence.", "The gap depends on the order: in r²SCAN+U and on the same k-points, another state, with opposed spins and no net moment, has a gap that is 0.08 eV wider.", "The electrons with a U may settle in several states, and this is the lowest that a search found in this cell."]}, "run_times": {"this_property": ["r²SCAN+U single point with density of states (18 atoms, 75 k-points, 500-point k-mesh for the density of states, spin-polarised): 85 s on 16 vCPUs (Intel Xeon)."]}}